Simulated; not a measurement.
{"formula": "FeNi2Pt3", "space_group": "Cmmm", "property": "magnetocrystalline anisotropy and orbital moments", "method": {"name": "r²SCAN with spin–orbit coupling, in the projected form, by second variation, summed by tetrahedra", "program": "dft", "known_error": "On 20 ferromagnetic metals in our tests, given their measured structures and orders, it had the measured easy direction for 16 and the anisotropy constant within a factor of two for 10, but another order can reverse its sign. r²SCAN has no unique form for spins that can tilt. On 60 random magnets with small cells, in the DFT code but with smearing, older PAW data and coarser k-meshes, the spin–orbit part in its multicollinear form, which we trust less, differed from the projected form's by a median of 21%, and had the other sign for 6. In the projected form, second variation came within 10% of self-consistent runs for 56 of the 58 of those that had both."}, "notes": ["The anisotropy field is 2K/M, the magnetic hardness is √(K/μ₀M²), and the bound on the energy product is for a coercivity as large as that field.", "With so heavy an element, second variation can be a third off a self-consistent result.", "The anisotropy is for 0 K, and includes the dipolar energy. We haven't tested the orbital moments against measurements.", "An element's sites are numbered as they come in the structure.", "The remaining notes are on the crystal's structure and ground state.", "r²SCAN puts the magnetic metals Cr, Fe and Co too low in energy beside many of their compounds, so one that has been made can seem unstable, most of all where that element is among its competing phases.", "r²SCAN can give a metal moments that are too large, or that the real one lacks, and can choose the wrong order."], "structure": {"cell": {"a": 3.851, "b": 11.576, "c": 7.21}, "sites": [["Fe", "4i", 0, 0.3414, 0], ["Ni", "2a", 0, 0, 0], ["Ni", "2d", 0, 0, 0.5], ["Ni", "4j", 0, 0.3279, 0.5], ["Pt", "4l", 0, 0.5, 0.2564], ["Pt", "8n", 0, 0.1669, 0.246]], "relaxed_in": "r²SCAN", "starting_structure": "a calculated one from the Alexandria database"}, "values": {"anisotropy_constant_MJ_per_m3": 3.01, "anisotropy_energy_meV_per_magnetic_atom": 0.5, "easy_axis": "c", "hard_axis": "b", "direction_is_clear_of_the_k_point_error": true, "anisotropy_field_T": 8.3, "magnetic_hardness_parameter": 2.13, "bound_on_the_energy_product_kJ_per_m3": 166, "spin_magnetisation_T": 0.91, "orbital_moments_μB": {"spins along c": {"Fe": 0.089, "Ni1": 0.019, "Ni2": 0.066, "Ni3": 0.073, "Pt1": 0.083, "Pt2": 0.089}, "spins along a": {"Fe": 0.077, "Ni1": 0.009, "Ni2": 0.049, "Ni3": 0.035, "Pt1": 0.09, "Pt2": 0.103}}}, "ground_state": {"method": "r²SCAN", "program": "dft", "energy_above_hull_meV_per_atom": 22, "magnetic_order": "ferromagnetic"}, "notes_on_the_results": {"notes": ["Spin–orbit coupling is added to the collinear state by second variation. In r²SCAN the spin moments within atomic spheres are Fe 3.42, Ni1 0.94, Ni2 0.97, Ni3 0.96, Pt1 0.39, Pt2 0.41 μB. The magnetic atoms are taken to be those of Fe, Ni1, Ni2 and Ni3.", "The easiest direction is c. Spins along a cost 0.50 meV per magnetic atom more, and along b, the hardest, 0.52. The barrier between the first two is K = 3.01 MJ/m³, to within about 0.28 from the k-points and how they are summed.", "In meV per magnetic atom, the energy along a less that along c is made of +0.43 from spin–orbit coupling in second variation with smearing, +0.09 from removing the smearing and −0.02 from the dipolar fields between the atoms (without a sample's shape). Half the change in each element's spin–orbit energy is Fe −0.10, Ni +0.06, Pt +0.36. That splits what two elements cause together equally between them, and would add up to the first part if second order were exact.", "Orbital moments are means over a site's atoms, projected on orthogonalised (Löwdin) atomic orbitals, in second variation, and positive where parallel to the atom's spin.", "The dipolar part is summed over the spin density of the run without spin–orbit coupling. It leaves out each atom's field on itself, taking an atom to be all the points that lie nearest to it.", "In its projected form, r²SCAN sees the spin density only along the direction that is being tested, so a tilt of the spins away from that direction has no exchange field.", "The finest k-mesh has 8,100 points. The directions' energies are summed on it by tetrahedra, which have no smearing but converge more slowly with the k-mesh. The density, the spin and orbital moments and the elements' shares have a Gaussian smearing of 0.1 eV. The PAW data and the cutoff, of 627 eV, are the defaults of the DFT code."]}, "run_times": {"this_property": ["r²SCAN single point (12 atoms, 300 k-points, spin-polarised): 71 s on 8 vCPUs (Intel Xeon).", "NumPy and SciPy, dipolar sum over the spin density: 11 s on 8 vCPUs (Intel Xeon).", "r²SCAN single point with force-theorem magnetic anisotropy, continued from the converged state, 2 runs (12 atoms, 300 k-points, spin-polarised): 12 min (2,400-point k-mesh for the non-self-consistent bands) and 23 min (8,100-point k-mesh for the non-self-consistent bands) on 8 vCPUs (Intel Xeon).", "Together these used 4.8 vCPU-hours."]}}